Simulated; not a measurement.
{"formula": "BaCu2SiSeS3", "space_group": "P1", "property": "elastic stiffness", "method": {"name": "r²SCAN, from the stresses under strains of about 1% with the atoms relaxed, at 0 K", "program": "dft", "known_error": "In our tests of r²SCAN on semiconductors and insulators without moments, the bulk modulus was typically 6% from the measured one (167 crystals), and the shear modulus 4%, mostly too high (57)."}, "notes": ["The constants are the independent ones, in Voigt's notation, with x along a and y in the plane of a and b.", "The first three moduli are a polycrystal's, as Hill's means of Reuss's and Voigt's bounds, and they give the sound speeds and the Debye temperature. The hydrostatic bulk modulus is a single crystal's, in the limit of zero pressure. The minimum conductivity is Cahill's estimate of what vibrations alone would carry in the same solid fully disordered, at high temperature, and isn't the crystal's.", "An elastically stable crystal can still have unstable vibrations.", "The remaining notes are on the crystal's structure and ground state.", "r²SCAN puts Cu's and Ag's filled d levels too high, so such a compound's gap is typically 0.6 to 1.1 eV too narrow, and can close."], "caution": "The crystal's structure or ground state is in some doubt; see the notes after the results.", "values": {"bulk_modulus_GPa": 41.3, "shear_modulus_GPa": 17.1, "young_modulus_GPa": 45.2, "poisson_ratio": 0.32, "elastically_stable": true, "elastic_constants_GPa": {"C11": 75.7, "C12": 43.3, "C13": 22.3, "C22": 106, "C23": 22.1, "C33": 47.0, "C44": 17.4, "C55": 10.6, "C66": 19.8, "C14": 3.6, "C15": 0.8, "C16": 9.9, "C24": -5.9, "C25": 0.3, "C26": 1.9, "C34": -0.3, "C35": -0.2, "C36": -0.9, "C45": 2.8, "C46": 2.0, "C56": 3.1}, "density_g_per_cm3": 4.23, "hydrostatic_bulk_modulus_GPa": 37.6, "bulk_modulus_bounds_GPa": [37.6, 44.9], "shear_modulus_bounds_GPa": [15.3, 19.0], "universal_anisotropy_index": 1.4, "bulk_over_shear_modulus": 2.41, "young_moduli_along_x_y_z_GPa": [47.8, 75.4, 38.7], "linear_compressibilities_along_x_y_z_per_TPa": [6.91, 3.25, 16.4], "longitudinal_sound_speed_km_per_s": 3.89, "transverse_sound_speed_km_per_s": 2.01, "mean_sound_speed_km_per_s": 2.25, "debye_temperature_K": 236, "minimum_lattice_thermal_conductivity_W_per_m_K": 0.55}, "structure": {"cell": {"a": 6.054, "b": 6.127, "c": 6.465, "alpha": 62.36, "beta": 80.13, "gamma": 60.09}, "sites": [["Ba", "1a", 0, 0, 0], ["Cu", "1a", 0.2113, 0.6539, 0.5994], ["Cu", "1a", 0.763, 0.4903, 0.3891], ["Si", "1a", 0.4966, 0.017, 0.4874], ["Se", "1a", 0.5123, 0.6314, 0.8092], ["S", "1a", 0.1663, 0.3917, 0.4798], ["S", "1a", 0.4911, 0.9528, 0.1918], ["S", "1a", 0.8251, 0.0584, 0.5011]], "relaxed_in": "r²SCAN", "starting_structure": "a calculated one from the Open Quantum Materials Database"}, "ground_state": {"method": "r²SCAN", "program": "dft", "energy_above_hull_meV_per_atom": 36, "magnetic_order": "none"}, "notes_on_the_results": {"notes": ["The remaining notes are on the crystal's structure and ground state.", "The crystal's relaxation moved far from the starting structure."]}, "run_times": {"this_property": ["r²SCAN relaxation in a fixed cell for the elastic constants, 13 runs (8 atoms, 120 k-points): from 9 s (1 step) to 25 s (6 steps) on 16 vCPUs (AMD EPYC), summing to 4.2 min."]}}